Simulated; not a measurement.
{"material": "amorphous SiO₂/largely crystalline HfO₂ with an oxide layer of Al, at 10.9×10¹⁴ cations/cm²", "family": "thinner and thicker dipole layers between amorphous silica and largely crystalline hafnia", "design": {"dopant": "Al", "codopant": null, "share": 50, "cations": 12}, "added_cations_1e14_per_cm2": {"Al": 10.88}, "method": "Learned potentials made this structure. NEP89 quenched the two films, and PET-MAD relaxed them, and then, with every mass set to 25 u, melted the middle of the stack at 5000 K, held it at 3200 K for 4.5 ps, cooled it to 1400 K in 9 ps and then to 100 K, and relaxed it. r²SCAN at 500 eV (PAW, Γ point, dipole correction) then relaxed it for up to 12 steps, towards 0.12 eV/Å. Atoms tagged 0 stayed where the potentials put them, and those tagged 2 moved as one body. The undoped stacks' and crystalline oxides' values were calculated beforehand in the DFT code, with the same PAW files. A threshold shift is the vacuum step of a blank, which is the same stack with a layer of HfO₂, less this stack's. The blank's layer has as many cations as this one. What HSE06 adds to the blank is taken from a blank with eight. No cell was tested for whether bonds still join the silica to the hafnia.", "check_against_measurements": "At this dose the method failed its check. With La, Al and Y, mean shifts from the blank were 0.37 V off, where predicting no shift gives 0.29, though the three came out in the measured order. From the stack with no layer, which wasn't the check's zero, they were 0.20 V off. The measured values were interpolated or scaled from other doses, and the other elements and quantities are unchecked at this one. Measured with Al alone, in other stacks: +40 mV for each 10¹⁴/cm² (Suarez-Segovia et al., IEEE Electron Device Letters), and +0.12 V for 0.56 nm of its oxide (Zheng et al., IEEE Transactions on Electron Devices, 2022).", "limits": "There is no silicon channel, gate metal or fixed charge, and the layer was put at the interface by hand. The potentials have no explicit long-range electrostatics. PET-MAD's energies favour large dipoles more than r²SCAN's do, so it probably exaggerates differences between layers. The slab's free faces can set its gap. The melt's height is fixed by an assumed volume for each oxide, which the added thickness mostly repeats.", "note": "This is one small glass. Its step scatters from glass to glass by 0.6 to 1.2 V, depending on the layer, so only the mean of many is a prediction. A state's shares are as the DFT code divides it among the atoms, and another division would give other shares.", "zero_of_the_shifts": "The blank only adds HfO₂ to HfO₂, which should shift nothing, yet its vacuum step lies 0.41 ± 0.05 V from that of the stack with no layer, for an unknown cause. So the zero of these shifts is unsure by about that much, and those from the blank were mostly more negative than the measured ones.", "threshold_shift_of_all_cells_V": {"mean": 0.295, "standard_error": 0.088, "cells": 125, "mean_from_the_stack_with_no_layer": 0.718}, "r2SCAN": {"vacuum_step_hafnia_less_silica_eV": -2.613, "slab_gap_eV": 3.575, "highest_filled_state_shares": {"Si": 0.0, "O": 0.95, "Hf": 0.02, "Al": 0.03}, "lowest_empty_state_shares": {"Si": 0.0, "O": 0.4, "Hf": 0.6, "Al": 0.0}, "threshold_shift_V": 1.008, "largest_force_left_eV_per_angstrom": 0.115, "dopants": {"Al": {"effective_coordination_number": 4.42, "oxygen_bond_angstrom": 1.822, "share_of_its_oxygens_on_Si": 0.28, "share_of_its_oxygens_on_Hf": 0.56}}, "Si_O_Si_bridges": 42, "oxygens_on_one_Si": 12, "O_O_bonds": 0}, "structure_from_the_learned_potentials": {"cell_angstrom": [10.5, 10.5, 29.0], "elements": "Si Si Si O Si O Si O O O O Si Si Si Si O O Si O Si Si O O Si O Si O O Si O O Si O Si O Si Si O Si Si Si O O O O O O O O Si O O O O Si O O O O O O O O O O O O O O O O O O Hf Hf O O O O O O O O O Hf O O O O O O O O Hf O O O Hf O Hf O O Hf O Hf Hf Hf O O O Hf O O Hf Hf O O Hf O O Hf Hf O O O Hf Hf O O Hf Hf O Hf O O O O Hf Hf O O Hf O O O O Al O Al O Al O O Al O Al Al O Al Al O O Al O Al Al O O O Al O O O O", "tags": "101111000111011101011101101001101000010001110000010101001001000001010111211112112111222122212111221211221122222222112222112121111211212112121221111111111111111111111111111111", "positions_angstrom": [[2.585, 7.078, 11.211], [4.583, 10.281, 5.958], [5.344, 6.22, 10.828], [0.897, 1.722, 10.603], [0.457, 8.912, 10.902], [8.385, 3.957, 9.932], [7.96, 3.932, 8.343], [3.571, 0.845, 5.2], [2.392, 4.998, 7.462], [3.688, 4.787, 15.884], [5.863, 6.974, 9.483], [7.199, 9.202, 16.42], [2.43, 1.911, 5.717], [2.456, 1.558, 11.0], [4.728, 3.208, 10.27], [3.101, 0.701, 9.761], [4.439, 0.126, 7.561], [0.664, 5.108, 12.885], [9.932, 1.533, 7.216], [8.952, 3.65, 11.431], [9.957, 1.044, 10.866], [4.107, 6.935, 11.706], [4.771, 2.489, 8.738], [2.785, 0.847, 14.113], [4.851, 4.811, 10.191], [3.667, 1.329, 8.362], [2.876, 6.685, 9.663], [2.744, 3.464, 5.289], [8.448, 7.494, 6.515], [10.455, 4.211, 11.703], [2.642, 0.904, 12.484], [3.612, 7.319, 6.245], [1.575, 6.128, 12.009], [7.721, 10.218, 5.776], [0.664, 5.128, 5.596], [2.115, 6.365, 8.293], [6.062, 6.389, 7.983], [6.487, 1.46, 13.627], [2.249, 4.91, 5.837], [8.604, 1.15, 8.07], [9.87, 1.815, 5.612], [3.218, 2.979, 10.909], [0.685, 9.023, 9.267], [9.866, 7.67, 10.678], [9.361, 3.34, 5.275], [0.924, 1.578, 5.148], [7.606, 2.42, 7.885], [9.434, 7.773, 7.792], [8.337, 8.736, 5.474], [10.302, 7.634, 9.081], [4.711, 6.505, 7.123], [5.833, 2.677, 11.286], [7.852, 10.403, 7.389], [10.27, 10.155, 11.641], [9.651, 4.77, 6.018], [9.295, 4.494, 7.591], [0.592, 6.266, 8.802], [6.132, 10.405, 5.431], [3.072, 6.178, 5.189], [9.05, 2.045, 11.715], [4.128, 8.732, 5.659], [7.008, 7.414, 7.208], [8.808, 6.131, 5.684], [6.715, 4.896, 7.973], [2.352, 7.602, 7.254], [1.899, 4.623, 13.91], [8.712, 0.802, 5.033], [1.919, 8.539, 11.49], [2.51, 1.845, 7.344], [9.09, 0.752, 9.536], [6.4, 6.187, 12.003], [9.952, 5.435, 13.859], [8.622, 1.657, 23.894], [5.782, 8.558, 18.707], [8.47, 10.375, 19.755], [4.419, 8.665, 20.267], [2.117, 0.121, 17.858], [8.592, 3.408, 21.939], [7.237, 8.644, 20.101], [9.861, 3.564, 18.448], [0.937, 8.643, 23.967], [7.259, 9.919, 17.934], [7.082, 3.577, 18.351], [2.176, 2.935, 17.969], [4.746, 5.146, 22.424], [8.625, 8.65, 23.903], [8.589, 10.397, 21.947], [3.089, 7.879, 16.421], [5.866, 3.399, 22.127], [3.376, 1.65, 23.906], [8.595, 6.908, 21.938], [4.467, 1.613, 20.12], [0.622, 6.902, 22.138], [3.088, 3.344, 19.741], [4.632, 3.513, 18.466], [9.775, 5.169, 20.278], [3.377, 8.641, 23.894], [7.336, 6.899, 23.52], [7.235, 1.507, 19.754], [10.002, 5.154, 22.425], [2.698, 2.253, 14.848], [7.254, 5.197, 20.241], [7.33, 3.403, 23.52], [3.343, 6.879, 21.946], [8.492, 6.879, 19.876], [1.831, 3.703, 16.066], [10.002, 8.649, 22.437], [3.336, 10.402, 21.949], [3.337, 3.39, 21.94], [3.375, 5.137, 23.9], [10.002, 1.651, 22.432], [0.935, 1.652, 23.962], [0.932, 5.151, 23.958], [7.333, 10.401, 23.528], [3.228, 9.765, 16.324], [8.289, 8.08, 16.233], [0.614, 3.401, 22.141], [2.087, 10.397, 23.537], [6.186, 8.647, 23.951], [0.615, 10.398, 22.154], [8.416, 3.38, 19.882], [5.868, 5.166, 18.768], [6.181, 5.15, 23.949], [4.639, 10.334, 18.187], [8.622, 5.158, 23.89], [3.114, 6.846, 19.874], [5.827, 1.876, 18.3], [8.155, 1.922, 16.709], [9.726, 1.624, 20.183], [2.085, 6.893, 23.53], [0.62, 1.565, 18.328], [9.738, 8.659, 20.373], [4.745, 1.651, 22.43], [5.71, 8.398, 16.561], [6.183, 1.656, 23.953], [1.904, 1.572, 20.005], [5.515, 2.285, 16.305], [4.753, 8.645, 22.427], [3.17, 10.465, 19.7], [5.861, 10.4, 22.143], [7.182, 6.814, 18.261], [2.086, 3.397, 23.528], [5.868, 6.895, 22.129], [4.429, 5.177, 20.329], [10.145, 6.989, 18.559], [0.218, 2.448, 16.394], [5.887, 10.322, 13.905], [7.907, 4.092, 12.597], [9.172, 3.339, 16.771], [1.932, 5.231, 19.575], [8.302, 4.921, 14.252], [7.104, 3.554, 14.788], [10.091, 10.189, 18.43], [7.037, 1.788, 15.371], [4.497, 6.83, 18.353], [7.616, 6.403, 16.329], [3.621, 5.106, 14.059], [5.917, 5.486, 16.583], [0.335, 5.27, 18.627], [5.433, 3.968, 15.568], [4.527, 6.621, 14.391], [6.965, 10.411, 15.387], [6.06, 7.092, 13.473], [4.92, 3.968, 13.751], [6.321, 3.109, 12.933], [4.428, 6.692, 16.237], [4.242, 0.097, 14.58], [7.284, 6.34, 14.529], [0.955, 5.15, 16.997], [0.292, 8.607, 18.934], [1.88, 10.276, 14.957], [1.956, 8.519, 19.515], [6.09, 8.789, 13.274], [8.68, 4.941, 16.19]]}, "structure_after_r2SCAN": {"cell_angstrom": [10.5, 10.5, 29.0], "elements": "Si Si Si O Si O Si O O O O Si Si Si Si O O Si O Si Si O O Si O Si O O Si O O Si O Si O Si Si O Si Si Si O O O O O O O O Si O O O O Si O O O O O O O O O O O O O O O O O O Hf Hf O O O O O O O O O Hf O O O O O O O O Hf O O O Hf O Hf O O Hf O Hf Hf Hf O O O Hf O O Hf Hf O O Hf O O Hf Hf O O O Hf Hf O O Hf Hf O Hf O O O O Hf Hf O O Hf O O O O Al O Al O Al O O Al O Al Al O Al Al O O Al O Al Al O O O Al O O O O", "tags": "101111000111011101011101101001101000010001110000010101001001000001010111211112112111222122212111221211221122222222112222112121111211212112121221111111111111111111111111111111", "positions_angstrom": [[2.589, 7.068, 11.202], [4.583, 10.281, 5.958], [5.324, 6.19, 10.802], [0.915, 1.643, 10.64], [0.416, 8.857, 10.938], [8.404, 3.947, 9.92], [7.96, 3.932, 8.343], [3.571, 0.845, 5.2], [2.392, 4.998, 7.462], [3.78, 4.691, 15.792], [5.845, 6.968, 9.48], [7.281, 9.104, 16.306], [2.43, 1.911, 5.717], [2.483, 1.494, 10.984], [4.735, 3.189, 10.258], [3.112, 0.663, 9.737], [4.439, 0.126, 7.561], [0.747, 5.005, 12.817], [9.932, 1.533, 7.216], [9.0, 3.61, 11.386], [9.958, 0.991, 10.864], [4.109, 6.903, 11.708], [4.771, 2.489, 8.738], [2.891, 0.721, 14.041], [4.793, 4.796, 10.175], [3.667, 1.329, 8.362], [2.886, 6.722, 9.65], [2.744, 3.464, 5.289], [8.448, 7.494, 6.515], [10.516, 4.134, 11.638], [2.716, 0.785, 12.431], [3.612, 7.319, 6.245], [1.596, 6.069, 11.954], [7.721, 10.218, 5.776], [0.664, 5.128, 5.596], [2.115, 6.365, 8.293], [6.062, 6.389, 7.983], [6.572, 1.387, 13.535], [2.249, 4.91, 5.837], [8.604, 1.15, 8.07], [9.87, 1.815, 5.612], [3.246, 2.917, 10.932], [0.676, 9.004, 9.313], [9.836, 7.618, 10.677], [9.361, 3.34, 5.275], [0.924, 1.578, 5.148], [7.606, 2.42, 7.885], [9.434, 7.773, 7.792], [8.337, 8.736, 5.474], [10.298, 7.62, 9.082], [4.711, 6.505, 7.123], [5.89, 2.677, 11.225], [7.852, 10.403, 7.389], [10.216, 10.103, 11.662], [9.651, 4.77, 6.018], [9.295, 4.494, 7.591], [0.597, 6.257, 8.808], [6.132, 10.405, 5.431], [3.072, 6.178, 5.189], [9.062, 2.012, 11.707], [4.128, 8.732, 5.659], [7.008, 7.414, 7.208], [8.808, 6.131, 5.684], [6.715, 4.896, 7.973], [2.352, 7.602, 7.254], [2.024, 4.513, 13.795], [8.712, 0.802, 5.033], [1.876, 8.492, 11.546], [2.51, 1.845, 7.344], [9.102, 0.733, 9.529], [6.413, 6.101, 11.943], [10.068, 5.283, 13.848], [8.652, 1.526, 23.751], [5.848, 8.433, 18.594], [8.531, 10.253, 19.609], [4.464, 8.528, 20.134], [2.187, -0.005, 17.724], [8.622, 3.277, 21.797], [7.289, 8.523, 19.986], [9.944, 3.448, 18.316], [0.967, 8.512, 23.825], [7.317, 9.816, 17.824], [7.141, 3.437, 18.24], [2.254, 2.799, 17.822], [4.776, 5.014, 22.281], [8.655, 8.519, 23.761], [8.619, 10.266, 21.805], [3.169, 7.751, 16.369], [5.896, 3.268, 21.985], [3.406, 1.519, 23.763], [8.624, 6.777, 21.796], [4.507, 1.482, 19.994], [0.652, 6.771, 21.996], [3.128, 3.216, 19.593], [4.694, 3.386, 18.35], [9.837, 5.039, 20.141], [3.407, 8.51, 23.751], [7.366, 6.768, 23.377], [7.288, 1.371, 19.642], [10.032, 5.023, 22.282], [2.822, 2.119, 14.795], [7.321, 5.075, 20.114], [7.36, 3.272, 23.377], [3.372, 6.748, 21.803], [8.555, 6.751, 19.737], [1.918, 3.608, 15.92], [10.032, 8.518, 22.294], [3.366, 10.271, 21.806], [3.367, 3.259, 21.797], [3.405, 5.006, 23.757], [10.032, 1.52, 22.289], [0.965, 1.521, 23.82], [0.962, 5.02, 23.815], [7.363, 10.27, 23.385], [3.329, 9.622, 16.211], [8.38, 7.986, 16.154], [0.644, 3.27, 21.999], [2.116, 10.266, 23.395], [6.216, 8.516, 23.809], [0.645, 10.268, 22.011], [8.487, 3.243, 19.734], [5.938, 5.024, 18.652], [6.211, 5.019, 23.806], [4.703, 10.205, 18.07], [8.652, 5.027, 23.748], [3.171, 6.716, 19.726], [5.878, 1.736, 18.203], [8.276, 1.804, 16.613], [9.777, 1.497, 20.039], [2.115, 6.762, 23.388], [0.69, 1.432, 18.148], [9.797, 8.534, 20.225], [4.775, 1.52, 22.287], [5.794, 8.293, 16.44], [6.213, 1.525, 23.81], [1.943, 1.446, 19.862], [5.622, 2.165, 16.213], [4.783, 8.514, 22.284], [3.207, 10.339, 19.564], [5.891, 10.269, 22.001], [7.248, 6.703, 18.144], [2.116, 3.266, 23.386], [5.898, 6.764, 21.986], [4.481, 5.062, 20.196], [10.203, 6.854, 18.427], [0.299, 2.36, 16.233], [5.995, 10.244, 13.793], [7.967, 4.072, 12.55], [9.263, 3.242, 16.635], [1.987, 5.096, 19.441], [8.393, 4.841, 14.19], [7.213, 3.452, 14.731], [10.156, 10.054, 18.286], [7.152, 1.684, 15.278], [4.579, 6.698, 18.227], [7.696, 6.317, 16.244], [3.732, 5.034, 13.961], [6.005, 5.368, 16.489], [0.404, 5.143, 18.487], [5.529, 3.856, 15.482], [4.621, 6.545, 14.326], [7.061, 10.316, 15.283], [6.151, 7.017, 13.405], [5.028, 3.893, 13.687], [6.415, 3.049, 12.858], [4.501, 6.564, 16.157], [4.353, -0.028, 14.487], [7.376, 6.258, 14.452], [1.045, 5.046, 16.868], [0.35, 8.475, 18.779], [1.986, 10.136, 14.86], [2.003, 8.385, 19.389], [6.22, 8.706, 13.188], [8.758, 4.861, 16.13]]}, "run_times": ["melt and quench of 2 cells with the learned potential PET-MAD, 64 runs (174 atoms): 3,056 to 6,190 s each on 4 vCPUs (AMD EPYC).", "r²SCAN relaxation, 128 runs (174 atoms): 103 to 1,002 s each on 16 vCPUs (AMD EPYC, Intel Xeon).", "HSE06 single point, 4 runs (174 atoms): 357 to 930 s each on 16 vCPUs (AMD EPYC, Intel Xeon)."]}